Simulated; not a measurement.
{"reaction": "MoF5(OH) → MoF5 + OH", "what": "Loss of OH from pentafluoro(hydroxo)molybdenum as a radical, in the gas", "ligands": {"OH": "hydroxo"}, "about": "Each species is calculated as one uncharged molecule in vacuum, in its lowest form found, whatever its form in a real solid, liquid or vapour. Molecules are chosen to fill series, and some have never been made.", "series": ["Loss of X from MoF5X as a radical, in the gas", "Loss of OH from Mo(OH)Z5 as a radical, in the gas"], "method": {"program": "The DFT code, in Gaussian basis sets, with all electrons and scalar relativity (X2C).", "structures": "Shapes, conformers and spins were searched with the learned potential OrbMol-v2. The lowest few of each spin were then relaxed in PBE0-D3(BJ), which also gave the harmonic vibrations. That used x2c-TZVPPall on C and H, and the energies' basis on other atoms.", "energies": "Single points on those structures, each with a search for lower electronic states, in x2c-TZVPPall (quadruple zeta from K on) with added diffuse functions, and with no counterpoise correction. Open shells are unrestricted, and so is a singlet where that lowers it. Each species has the spin that is lowest in ωB97M-V, which is the main method. ωB97M(2) is a double hybrid. Its second-order term can fail badly for a partly filled d shell, above all in the first row.", "CCSD(T)": "On restricted Hartree–Fock orbitals, in x2c-TZVPPall, plus MP2's change on going to x2c-QZVPPall with added diffuse functions. Hf to Hg instead have cc-pwCVTZ-PP and cc-pwCVQZ-PP, with core potentials. The valence is correlated, with any shells just under it, and the rest is frozen. It isn't extrapolated to a complete basis.", "thermal_terms": "An ideal gas at 1 bar, of rigid rotors with PBE0-D3(BJ)'s unscaled harmonic vibrations. The entropy of modes under about 100 cm⁻¹ is damped by Grimme's formula. Only one conformer counts, so entropies and free energies of floppy molecules are rough. All the methods share these terms, and the spin–orbit shift.", "charges_and_bond_orders": "Intrinsic charges and spin populations come from the DFT code's own form of intrinsic atomic orbitals, and bond orders are Wiberg–Mayer indices in similar orbitals.", "spin_orbit_coupling": "Its shift is that of self-consistent two-component PBE0, in a triple-zeta basis with spin–orbit core potentials on heavy atoms. A light degenerate radical has its first-order lowering instead, and a free F, Cl or Br atom has its hydride's shift plus that lowering (an atom's from the DFT code's built-in PBE atom)."}, "check_against_measurements": "This reaction counts as unchecked, as the check had too few cases like it. On 30 measured transition metals' bond enthalpies (nearly all to F, Cl or methyl, and none of them to Zr or Hf), ωB97M-V is off by a mean of 18 kJ/mol (4.8%), and passes the marks that were set beforehand.", "check_of_the_search": "Of 139 random reactions that were searched again, with 2.5 times the effort and other random starts, 0 of 263 species and 2 of 32 saddles came out over 4 kJ/mol lower. The largest fall in a barrier was 41 kJ/mol (13%). The reaction enthalpies moved by a mean of 0.1 kJ/mol (0.04%). That leaves out 1 whose repeat hadn't ended.", "products_less_reactants": {"enthalpy_at_298_K_kJ_per_mol": {"ωB97M-V": 262.0, "PBE0-D3(BJ)": 270.1, "r²SCAN-D4": 312.6, "ωB97M(2)": 284.3, "CCSD(T)": 273.9}, "agreement": "The 5 values agree on its sign. They span 51 kJ/mol, or 19% of ωB97M-V's.", "its_parts_kJ_per_mol": {"ωB97M-V electronic energy": 273.4, "spin–orbit shift": -2.1, "PBE0-D3(BJ) zero-point energy": -15.2, "heating to 298 K": 5.9}, "PBE0-D3(BJ)_entropy_at_298_K_J_per_mol_K": 163, "ωB97M-V_Gibbs_energy_at_1_bar_kJ_per_mol": {"298 K": 213, "500 K": 181, "700 K": 149}, "D3(BJ)_dispersion's_part_of_PBE0's_value_kJ_per_mol": 4.8}, "the_broken_bond_in_PBE0-D3(BJ)": {"ligand": "OH", "distances_Å": {"Mo–O": 1.825}, "bond_order": 1.09, "relaxed_force_constant_N_per_m": 409, "ligand's_intrinsic_charge_e": -0.2, "ligand's_Bader_charge_e": -0.39, "electronic_energy_to_part_the_unrelaxed_fragments_kJ_per_mol": 387, "their_relaxation_afterwards_kJ_per_mol": {"the rest": -105, "the ligand": 0}}, "ceilings_on_the_rate": {"method": "A rough ceiling, as no path was searched: the equilibrium constant, times the rate at which the two products would rejoin if every collision of hard spheres 5 Å across did so, and at most kT/h. A barrier to rejoining, a change of spin or the need to line up makes the real rate lower, perhaps by powers of ten. It's the forward rate alone, in the high-pressure limit, so a small molecule at a reactor's pressure can be far slower, and a surface far faster. The rates aren't checked against measurements, and an error of 10 kJ/mol changes one 8-fold at 300 °C. The methods share their entropies, whose error can be tenfold too, and isn't in the spread.", "200 °C": {"log10_of_the_rate_per_s": {"ωB97M-V": -10.5, "PBE0-D3(BJ)": -11.4, "r²SCAN-D4": -16.0, "ωB97M(2)": -12.9, "CCSD(T)": -11.8}, "spread_across_methods_in_powers_of_ten": 5.6, "in_ωB97M-V": {"set_by": "the products' parting", "ΔH_kJ_per_mol": 262, "log10_of_the_prefactor_of_exp(−ΔH/RT)_per_s": 18.4}}, "300 °C": {"log10_of_the_rate_per_s": {"ωB97M-V": -5.5, "PBE0-D3(BJ)": -6.2, "r²SCAN-D4": -10.1, "ωB97M(2)": -7.5, "CCSD(T)": -6.6}, "spread_across_methods_in_powers_of_ten": 4.6, "in_ωB97M-V": {"set_by": "the products' parting", "ΔH_kJ_per_mol": 261, "log10_of_the_prefactor_of_exp(−ΔH/RT)_per_s": 18.3}}, "400 °C": {"log10_of_the_rate_per_s": {"ωB97M-V": -2.0, "PBE0-D3(BJ)": -2.6, "r²SCAN-D4": -5.9, "ωB97M(2)": -3.7, "CCSD(T)": -2.9}, "spread_across_methods_in_powers_of_ten": 3.9, "in_ωB97M-V": {"set_by": "the products' parting", "ΔH_kJ_per_mol": 260, "log10_of_the_prefactor_of_exp(−ΔH/RT)_per_s": 18.2}}}, "species": [{"species": "MoF5(OH)", "name": "pentafluoro(hydroxo)molybdenum", "formula": "HF5MoO", "spin": "singlet", "starts_relaxed": {"by the learned potential": 24, "by DFT, until clearly higher": 3}, "in_PBE0-D3(BJ)": {"bonds_to_the_centre": [{"ligand": "F", "count": 4, "distances_Å": {"Mo–F": 1.828}, "bond_order": 0.79, "relaxed_force_constant_N_per_m": 445, "ligand's_intrinsic_charge_e": -0.42}, {"ligand": "F", "count": 1, "distances_Å": {"Mo–F": 1.843}, "bond_order": 0.77, "relaxed_force_constant_N_per_m": 393, "ligand's_intrinsic_charge_e": -0.44}, {"ligand": "OH", "count": 1, "distances_Å": {"Mo–O": 1.825}, "bond_order": 1.09, "relaxed_force_constant_N_per_m": 409, "ligand's_intrinsic_charge_e": -0.2}], "angles_degrees": {"F–Mo–F": [85, 87, 88, 92, 97, 172, 179], "F–Mo–O": [85, 93, 94, 170]}, "centre's_charge_e": {"intrinsic": 2.28, "Bader": 3.25}, "dipole_moment_D": 3.02, "highest_filled_level_eV": -11.43, "orbital_gap_eV": 6.45, "zero_point_energy_kJ_per_mol": 66.7, "entropy_at_298_K_J_per_mol_K": 383, "strongest_harmonic_infrared_bands_[cm⁻¹,km/mol]": [[540, 128], [731, 737], [743, 145], [793, 135], [3886, 349]], "atoms_Å": "Mo 0.000 0.000 0.000; F -0.753 0.007 -1.666; F 1.025 -1.482 -0.390; F 1.383 0.946 -0.728; F -1.045 1.437 0.401; F 0.821 0.233 1.617; O -1.202 -1.204 0.660; H -1.212 -2.162 0.728"}}, {"species": "MoF5", "name": "molybdenum pentafluoride", "formula": "F5Mo", "spin": "doublet", "⟨S²⟩_in_ωB97M-V": 0.752, "starts_relaxed": {"by the learned potential": 16, "by DFT, until clearly higher": 6}, "in_PBE0-D3(BJ)": {"bonds_to_the_centre": [{"ligand": "F", "count": 2, "distances_Å": {"Mo–F": 1.809}, "bond_order": 0.88, "relaxed_force_constant_N_per_m": 308, "ligand's_intrinsic_charge_e": -0.41}, {"ligand": "F", "count": 2, "distances_Å": {"Mo–F": 1.863}, "bond_order": 0.75, "relaxed_force_constant_N_per_m": 431, "ligand's_intrinsic_charge_e": -0.48}, {"ligand": "F", "count": 1, "distances_Å": {"Mo–F": 1.789}, "bond_order": 0.9, "relaxed_force_constant_N_per_m": 513, "ligand's_intrinsic_charge_e": -0.38}], "angles_degrees": {"F–Mo–F": [89, 90, 91, 111, 124, 178]}, "centre's_charge_e": {"intrinsic": 2.16, "Bader": 2.9}, "centre's_intrinsic_spin_population": 0.84, "dipole_moment_D": 0.72, "highest_filled_level_eV": -8.03, "orbital_gap_eV": 3.21, "zero_point_energy_kJ_per_mol": 29.0, "entropy_at_298_K_J_per_mol_K": 363, "strongest_harmonic_infrared_bands_[cm⁻¹,km/mol]": [[218, 48], [236, 8], [660, 242], [703, 349], [776, 226]], "atoms_Å": "Mo 0.000 0.000 0.000; F -1.335 -0.711 -0.993; F 1.244 -0.888 -1.066; F 0.786 1.570 -0.342; F -1.269 0.837 1.077; F 0.437 -1.081 1.383"}}, {"species": "OH", "name": "hydroxyl radical", "formula": "HO", "smiles": "[OH]", "spin": "doublet", "⟨S²⟩_in_ωB97M-V": 0.753}], "run_times": ["search over shapes, conformers and spins, with the learned potential OrbMol-v2, 3 runs (2 to 8 atoms): 14 to 31 s each on 4 vCPUs (AMD EPYC, Intel Xeon).", "PBE0-D3(BJ) relaxations and vibrations, in the DFT code, 3 runs (2 to 8 atoms): 5 to 1,062 s each on 4 vCPUs (AMD EPYC).", "single points in four functionals, with PBE0's charges and bond orders, in the DFT code, 3 runs (2 to 8 atoms): 8 to 83 s each on 4 vCPUs (AMD EPYC).", "PBE0 single points without and with spin–orbit coupling, in the DFT code, 3 runs (2 to 8 atoms): 4 to 39 s each on 4 vCPUs (AMD EPYC).", "CCSD(T) in a triple-zeta basis, and MP2 in a quadruple-zeta one, in the DFT code (8 atoms): 43 s on 16 vCPUs (AMD EPYC).", "CCSD(T) in a triple-zeta basis, and MP2 in a quadruple-zeta one, in the DFT code (6 atoms): 428 s on 8 vCPUs (AMD EPYC).", "CCSD(T) in a triple-zeta basis, and MP2 in a quadruple-zeta one, in the DFT code (2 atoms): 3 s on 4 vCPUs (AMD EPYC).", "PBE0-D3(BJ) single points of the two unrelaxed fragments, in the DFT code (6 atoms): 19 s on 4 vCPUs (AMD EPYC)."]}